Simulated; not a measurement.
{"formula": "SrZnBr4", "space_group": "I4_1/a", "property": "Bader charges", "method": {"name": "r²SCAN+rVV10, with Bader's analysis of the density", "program": "our DFT code", "known_error": "In our tests on over 100 crystals, our DFT code's and VASP's mean charges of an element differed by 0.01 e in the median, and by about 0.3 e at most, in perchlorates, where our DFT code's match a calculation with all the electrons."}, "notes": ["A Bader charge is not an oxidation state: in a salt it's usually smaller, and in an alloy it also counts how the atoms share the space.", "Our own script averages the atoms' charges, and gives any maximum of the density on a bond between two like atoms of a non-metal or metalloid to those atoms.", "The remaining notes are on the crystal's structure and ground state.", "The gap of a halide in r²SCAN+rVV10 is typically 25 to 35% too narrow, by our tests."], "values": {"mean_charges_e": {"Sr": 1.61, "Zn": 1.07, "Br": -0.67}, "mean_basin_volumes_Å3": {"Sr": 19.3, "Zn": 12.9, "Br": 36.1}}, "structure": {"origin_choice": 2, "cell": {"a": 6.832, "c": 15.165}, "sites": [["Sr", "4a", 0, 0.25, 0.125], ["Zn", "4b", 0, 0.25, 0.625], ["Br", "16f", 0.1596, 0.0084, 0.2927]], "relaxed_in": "r²SCAN+rVV10", "starting_structure": "a calculated one, made by putting other elements into a structure from the Materials Project or the Crystallography Open Database and relaxing it with the learned potential PET-OMat"}, "ground_state": {"method": "r²SCAN+rVV10", "program": "our DFT code", "energy_above_hull_meV_per_atom": 13, "magnetic_order": "none"}, "notes_on_the_results": {"notes": ["The remaining notes are on the crystal's structure and ground state.", "The crystal lies 13 meV per atom above another structure of this formula, one built by analogy with a form of BaZnCl₄, in space group Pnna."]}, "run_times": {"this_property": ["Our DFT code, r²SCAN+rVV10 single point with Bader charges (12 atoms, 128 k-points): 43 s on 4 vCPUs (Intel Xeon)."]}}